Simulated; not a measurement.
{"formula": "Hf4C2Sb", "space_group": "Cmcm", "property": "Bader charges", "method": {"name": "r²SCAN, with Bader's analysis of the density", "program": "our DFT code", "known_error": "In our tests on over 100 crystals, our DFT code's and VASP's mean charges of an element differed by 0.01 e in the median, and by about 0.3 e at most, in perchlorates, where our DFT code's match a calculation with all the electrons."}, "notes": ["Sites are numbered by element in the order of the structure's list, and are given only where an element's atoms differ by 0.05 e or more.", "A Bader charge is not an oxidation state: in a salt it's usually smaller, and in an alloy it also counts how the atoms share the space.", "Our own script averages the atoms' charges, and gives any maximum of the density on a bond between two like atoms of a non-metal or metalloid to those atoms.", "Electrons between the atoms, as in an electride, count as an atom's unless the density has a maximum there.", "The values leave out spin–orbit coupling."], "structure": {"cell": {"a": 3.486, "b": 11.24, "c": 11.826}, "sites": [["Hf", "4a", 0, 0, 0], ["Hf", "4c", 0, 0.4129, 0.25], ["Hf", "8f", 0, 0.2591, 0.6025], ["C", "8f", 0, 0.3654, 0.0615], ["Sb", "4c", 0, 0.1077, 0.25]], "relaxed_in": "r²SCAN", "starting_structure": "a calculated one from the Alexandria database"}, "values": {"mean_charges_e": {"Hf": 1.54, "C": -2.25, "Sb": -1.64}, "charges_of_unlike_sites_e": {"Hf1": 1.83, "Hf2": 1.23, "Hf3": 1.55}, "mean_basin_volumes_Å3": {"Hf": 14.2, "C": 15.2, "Sb": 28.6}}, "ground_state": {"method": "r²SCAN", "program": "our DFT code", "energy_above_hull_meV_per_atom": 76, "magnetic_order": "none"}, "run_times": {"this_property": ["Our DFT code, r²SCAN single point with Bader charges (14 atoms, 450 k-points): 49 s on 16 vCPUs (Intel Xeon)."]}}